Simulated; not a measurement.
{"material": "ScNi2Si2", "structure_type": "ThCr2Si2 type", "space_group": "I4/mmm (139)", "method": "Plane-wave PAW DFT, on a perfect, fully ordered crystal. r²SCAN, PBEsol and RPBE each relaxed it at 0 K within its space group, and searched its primitive cell for a lower electronic or magnetic state. Each keeps its own lattice. The main method is r²SCAN, whose lattice and moments any further method takes, with no such search. Spin–orbit coupling is left out unless it's named. Each film or square line is a flawless single crystal at 295 K, with the bulk's bands, and with walls that are assumed to scatter every electron diffusely. Grain boundaries, liners, surface states and confinement are left out, so the narrowest widths only show that model's limit. It's solved in the relaxation-time approximation, in which each state takes the transport time of the nearest patch of the Fermi surface in the bulk's full Boltzmann solution for scattering by phonons. A mean is over 192 evenly spread orientations, as for long grains in series.", "lab_check": "This model passed its lab check on elemental metals' films. With diffuse faces the main method differed from 16 measured rises in resistivity of thin single-crystal films, of 6 elemental metals and nearly all from one laboratory, by 39% on average (12 too low), where our limit for passing is 50%, and gave about half of the one magnet's. It differed from 12 less certain values by a factor of 1.5 on average. An earlier study of this model missed a stricter limit on more films. Lines are unchecked. No compound has a firm check.", "conventional_cell_by_method": {"r²SCAN": {"a_A": 3.7924, "c_A": 9.5328}, "PBEsol": {"a_A": 3.7685, "c_A": 9.5346}, "RPBE": {"a_A": 3.8489, "c_A": 9.673}}, "primitive_cell_in_r²SCAN": {"vectors_A": [[-1.8962, 1.8962, 4.7664], [1.8962, -1.8962, 4.7664], [1.8962, 1.8962, -4.7664]], "fractional_sites": [["Sc", 0.0, 0.0, 0.0], ["Si", 0.6217, 0.6217, 0.0], ["Si", 0.3783, 0.3783, 0.0], ["Ni", 0.25, 0.75, 0.5], ["Ni", 0.75, 0.25, 0.5]]}, "largest_difference_from_a_fuller_solution_on_the_Cartesian_axes_at_5_to_20_nm_percent": {"r²SCAN": 1.5, "PBEsol": 1.3, "RPBE": 1.5}, "widths_nm": [2, 3, 4, 5, 7, 10, 15, 20, 30, 50], "mean_resistivity_uohm_cm": {"r²SCAN": {"bulk": 17.4, "film": [41.1, 33.8, 30.0, 27.5, 24.7, 22.5, 20.7, 19.8, 19.0, 18.3], "line": [66.7, 50.6, 42.4, 37.4, 31.6, 27.3, 23.9, 22.2, 20.5, 19.2]}, "PBEsol": {"bulk": 16.6, "film": [39.6, 32.6, 28.8, 26.5, 23.7, 21.5, 19.8, 19.0, 18.1, 17.5], "line": [64.7, 48.9, 40.9, 36.1, 30.4, 26.2, 22.9, 21.2, 19.6, 18.4]}, "RPBE": {"bulk": 18.1, "film": [42.5, 35.0, 31.0, 28.5, 25.5, 23.3, 21.5, 20.6, 19.7, 19.1], "line": [68.9, 52.2, 43.8, 38.6, 32.7, 28.2, 24.7, 23.0, 21.3, 20.0]}}, "least_and_most_of_the_orientations_tried_in_r²SCAN_uohm_cm": {"film": {"5 nm": [16.2, 34.4], "10 nm": [13.5, 27.5], "20 nm": [12.2, 24.0]}, "line": {"5 nm": [21.5, 48.0], "10 nm": [16.2, 34.0], "20 nm": [13.4, 27.0]}}, "by_top_face_in_r²SCAN_uohm_cm": {"(001), with the current along [100]": {"film": {"5 nm": 32.6, "10 nm": 27.0, "20 nm": 23.9}, "line": {"5 nm": 47.6, "10 nm": 33.7, "20 nm": 26.9}}, "(001), with the current at right angles to [100]": {"film": {"5 nm": 32.6, "10 nm": 27.0, "20 nm": 23.9}, "line": {"5 nm": 47.7, "10 nm": 33.7, "20 nm": 26.9}}, "(100), with the current along [010]": {"film": {"5 nm": 33.5, "10 nm": 26.9, "20 nm": 23.6}, "line": {"5 nm": 47.6, "10 nm": 33.7, "20 nm": 26.9}}, "(100), with the current at right angles to [010]": {"film": {"5 nm": 16.2, "10 nm": 13.5, "20 nm": 12.2}, "line": {"5 nm": 21.5, "10 nm": 16.2, "20 nm": 13.4}}, "(110), with the current along [1-10]": {"film": {"5 nm": 29.6, "10 nm": 25.2, "20 nm": 22.9}, "line": {"5 nm": 40.7, "10 nm": 31.1, "20 nm": 25.9}}, "(110), with the current at right angles to [1-10]": {"film": {"5 nm": 16.4, "10 nm": 13.6, "20 nm": 12.2}, "line": {"5 nm": 21.5, "10 nm": 16.2, "20 nm": 13.5}}, "(101), with the current along [010]": {"film": {"5 nm": 34.4, "10 nm": 27.3, "20 nm": 23.8}, "line": {"5 nm": 48.0, "10 nm": 34.0, "20 nm": 27.0}}, "(101), with the current at right angles to [010]": {"film": {"5 nm": 18.6, "10 nm": 15.4, "20 nm": 13.7}, "line": {"5 nm": 24.5, "10 nm": 18.3, "20 nm": 15.2}}, "(111), with the current along [1-10]": {"film": {"5 nm": 29.7, "10 nm": 25.3, "20 nm": 22.9}, "line": {"5 nm": 40.7, "10 nm": 31.1, "20 nm": 25.9}}, "(111), with the current at right angles to [1-10]": {"film": {"5 nm": 17.4, "10 nm": 14.5, "20 nm": 13.0}, "line": {"5 nm": 23.2, "10 nm": 17.3, "20 nm": 14.3}}}, "mean_resistivity_of_a_10_nm_line": {"range_across_methods_as_percent_of_their_mean": 7.3, "over_copper's_in_the_same_functional": {"r²SCAN": 3.36, "PBEsol": 3.26, "RPBE": 3.25}}, "mean_resistivity_of_a_5_nm_line": {"range_across_methods_as_percent_of_their_mean": 6.8, "over_copper's_in_the_same_functional": {"r²SCAN": 2.58, "PBEsol": 2.51, "RPBE": 2.5}}, "run_times": ["r²SCAN relaxation of the crystal, with a search for lower electronic states, in the DFT code (5 atoms): 309 s on 32 vCPUs (AMD EPYC).", "PBEsol relaxation of the crystal, with a search for lower electronic states, in the DFT code (5 atoms): 145 s on 32 vCPUs (AMD EPYC).", "RPBE relaxation of the crystal, with a search for lower electronic states, in the DFT code (5 atoms): 114 s on 32 vCPUs (AMD EPYC).", "r²SCAN phonons and phonon-limited resistivity, in the DFT code (5 atoms): 1,358 s on 32 vCPUs (AMD EPYC).", "PBEsol phonons and phonon-limited resistivity, in the DFT code (5 atoms): 787 s on 32 vCPUs (AMD EPYC).", "RPBE phonons and phonon-limited resistivity, in the DFT code (5 atoms): 531 s on 32 vCPUs (AMD EPYC)."]}